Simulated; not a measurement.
{"property": "capture of carriers at a defect's level", "host": "4H-SiC", "formula": "SiC", "space_group": "P6_3mc", "defect": "an interstitial N next to an interstitial N", "symbol": "N_i–N_i", "level": "(+2/+1)", "method": "Every value is calculated by DFT, and not measured, in our plane-wave PAW DFT code. Each is under its method's name: the screened hybrid HSE06; DD-r²SCAN, which is r²SCAN with a share of 1/ε∞ = 0.151 of unscreened exact exchange; the middle-range hybrid HISS; or plain r²SCAN, whose gap is too narrow. The cell has 160 sites, on r²SCAN's lattice, with a shifted 2×2×2 k-mesh and smooth cutoffs centred on 480 eV (HSE06 and HISS) and 510 eV (DD-r²SCAN and r²SCAN). Each charge's start came from a search of many sites, shapes and spins in r²SCAN and HSE06, on an earlier build. HSE06 relaxed those starts. To find two states that a downhill path joins, one charge's structure is then given the other charge and relaxed. Each method relaxed both states at those spins, and followed each along the line through the minima, with closed shells kept unpolarised. Lower electronic states were searched for at both minima's structures, and not at the other points. The points take a looser SCF tolerance than the default, which moved a test's energy by under 0.2 meV. Where the carrier leaves its orbital on the defect, the difference of the two curves is extended as a straight line. Levels have Kumagai and Oba's correction (Phys. Rev. B 89, 195205), and count from that method's own band edges. The ions beyond the cell are added, as a second vibration that a point charge displaces, to the relaxation energies, Huang–Rhys factors, light, barriers and cross-sections. Cross-sections follow Alkauskas, Yan and Van de Walle (Phys. Rev. B 90, 075202), on each method's anharmonic curves. All take HSE06's electron–phonon coupling with the bands within 26 meV of the edge, uncorrected for the cell's charge, and a point charge's Sommerfeld factor at HSE06's harmonic mean mass. That analysis is by our own code. There is no spin–orbit coupling, dispersion term, vibrational entropy or narrowing of the gap by vibrations.", "lab_check": {"result": "This kind missed most of the marks that were set before it was compared with measurements. Only its levels passed. The figures are HSE06's, mostly for Si, Ge and GaN, and no gate oxide or silicon nitride was checked.", "levels": "Passed in HSE06 and DD-r²SCAN, and missed in the other two. 55 of 57 were found, and missed by 0.13 eV on average (10% of the gap), and by up to 0.67. DD-r²SCAN's missed by 0.13, HISS's by 0.18 and r²SCAN's by 0.28. Differences within a host missed by 0.14 eV, which is 90% of their mean size, though those over 0.2 eV had the right sign in 93% of pairs. The only three in oxides (Ga₂O₃ and ZnO) were all about 0.4 eV too shallow (34 to 71% of their depth). HSE06's gaps of GaN and AlN are 8% too narrow, and the other hybrids' 5 to 16% too wide. Oxides' gaps may be further off.", "relaxation_energies": "Missed. 20 were too large by 0.17 eV on average (53% of the measured mean), as an offset and not a factor, and the other hybrids' were larger still. In GaN about 0.07 eV of that comes from how the measured ones are defined. Changes within a host were good to 28%, and those over 0.1 eV had the right sign in 96% of pairs. Ten phonon energies were 37% too low, largely as they leave out the ions beyond the cell.", "light": "Missed. All 16 energies were too low, by 0.45 eV on average (17%; DD-r²SCAN's missed by 12% and HISS's by 11%) and by up to 1.3 in ZnO, though changes over 0.2 eV within a host all had the right sign. Ten widths in GaN were within 11% on average, but their order was unreliable.", "cross_sections": "Missed badly. 30 of 44 got a value. The 16 that release under three times their relaxation energy were off by a median factor of 10, and by up to 10⁵. The other 14 were off by a median factor of about 6,000, and by up to 10¹⁰ or more, nearly all too low, as were all 7 at attractive centres.", "barriers": "Missed. The cross-sections' own had a value for only 11, which missed by 0.02 eV on average, or as much as their size. Of the 16 classical barriers on the curves, 8 were under 0.1 eV, and the rest were 0.12 to 2.3 eV. So a high barrier or a small cross-section here doesn't show that the real capture is slow."}, "known_error": "A random sample, of 69 levels of 25 defects, was repeated in HSE06 in a cell about twice as large, at one k-point. In gaps over 2 eV the levels moved by 0.3% of the gap on average, the relaxation energies by 1.5% of their mean and the barriers by 5% of theirs. In narrower gaps those were 1.3%, 7% and 27%, the last mostly in a few cases. Cross-sections typically moved under twofold, but at worst by over 10⁵ (in Ge). By the later, fuller set of those repeats, about one in nine distances between the minima, and one in seven Huang–Rhys factors, moved by 10% or more. Searching 26 crossings in all coordinates changed their barriers by about 20% of their mean, and lowered 5 by over 0.1 eV. In a small cell, VASP's HSE06 repeated 172 sums of the two relaxation energies to 0.3% of their mean in the wider gaps, and to 0.5% in the narrower. In one more it ended in another electronic state, and was 55% higher. A barrier that rests on an extended curve is rough. Searching 61 defects again, with three times the random moves, found a lower state at 7 of their 183 stable charges (4%).", "definitions": "Q is the mass-weighted distance along the straight line from the higher charge's minimum (x = 0) to the lower's (x = 1). A charge's relaxation energy is its energy at the other's structure above its own minimum. Its phonon energy is from the cell's curvature along Q about that minimum, and its Huang–Rhys factor counts the phonons in its relaxation. A barrier on the curves is the least classical energy at which the two states meet, with the carrier at its band's edge. Tunnelling or a crossing off the line can make a real activation energy far lower, and a repulsive centre's field adds to it. Marcus's is (released − λ)²/4λ, for the mean relaxation energy λ, where the two are within twofold. A capture is inverted if it releases more than the final charge's relaxation energy. Light's energies are vertical ones, between the level and that band's edge. They're given where they lie in the gap and both charges keep the carrier on the defect, and don't show that it glows. A width is at half height, for a Gaussian. It takes one vibration along the line for all those in the cell, and so is narrower than they would give wherever soft and stiff ones both take part. A cross-section is for direct capture by many phonons alone, into one final structure, and is the coefficient over √(3kT/m), with the density-of-states mass. It leaves out capture through excited or hydrogen-like states, other vibrations, Auger capture and light, so a real one can be far larger. The carrier is taken to be in its band, though many oxides trap holes by themselves. A host's atom between the sites, with an empty site beside it, has sometimes just swung aside by about 1 Å, with its bonds whole. A small v is a vacancy.", "notes_with_values_in_HSE06_unless_they_name_another_method": ["Some of these results are doubtful; see the notes after them."], "band_gap_eV": {"HSE06": 3.14, "DD-r²SCAN": 3.5, "HISS": 3.68, "r²SCAN": 2.61}, "level_above_valence_band_eV": {"HSE06": 2.8, "DD-r²SCAN": 2.9, "HISS": 3.24, "r²SCAN": 2.27}, "distance_between_the_minima_u½Å": {"HSE06": 0.41, "DD-r²SCAN": 1.08, "HISS": 1.09, "r²SCAN": 0.83}, "longest_move_of_an_atom_Å": {"HSE06": 0.04, "DD-r²SCAN": 0.11, "HISS": 0.11, "r²SCAN": 0.09}, "part_of_each_relaxation_energy_from_ions_beyond_the_cell_eV": 0.09, "states": [{"charge": 2, "net_spin_μB": 0, "structure_in_HSE06": "One C lies between the sites, with 1 C at 1.34 Å, 1 N at 1.39 Å and 1 Si at 1.72 Å. One N lies 0.38 Å from a 4-fold site of C, with 1 C at 1.39 Å and 3 Si at 1.86 to 1.94 Å. One N lies 0.60 Å from a 4-fold site of C, with 1 C at 1.42 Å and 3 Si at 1.84 to 1.88 Å. Of the host's other atoms, these have drawn apart: Si–C from 1.88 to 2.68 Å and C–Si from 1.88 to 2.66 Å.", "relaxation_energy_eV": {"HSE06": 0.15, "DD-r²SCAN": 0.58, "HISS": 0.63, "r²SCAN": 0.37}, "phonon_energy_meV": {"HSE06": 57, "DD-r²SCAN": 60, "HISS": 62, "r²SCAN": 58}, "Huang_Rhys_factor": {"HSE06": 1.9, "DD-r²SCAN": 8.9, "HISS": 9.4, "r²SCAN": 5.5}}, {"charge": 1, "net_spin_μB": 1, "structure_in_HSE06": "One C lies between the sites, with 1 C at 1.34 Å, 1 N at 1.40 Å and 1 Si at 1.73 Å. One N lies 0.37 Å from a 4-fold site of C, with 1 C at 1.40 Å and 3 Si at 1.87 to 1.95 Å. One N lies 0.57 Å from a 4-fold site of C, with 1 C at 1.41 Å and 3 Si at 1.83 to 1.90 Å. Of the host's other atoms, these have drawn apart: Si–C from 1.88 to 2.67 Å and C–Si from 1.88 to 2.65 Å.", "relaxation_is_a_rough_one_from_an_extended_curve_in": "HSE06, DD-r²SCAN, HISS and r²SCAN", "relaxation_energy_eV": {"HSE06": 0.13, "DD-r²SCAN": 0.38, "HISS": 0.35, "r²SCAN": 0.21}, "phonon_energy_meV": {"HSE06": 42, "DD-r²SCAN": 48, "HISS": 48, "r²SCAN": 36}, "Huang_Rhys_factor": {"HSE06": 1.7, "DD-r²SCAN": 6.8, "HISS": 6.3, "r²SCAN": 4.0}}], "electron_capture": {"reaction": "N_i–N_i(+2) + e⁻ → N_i–N_i(+1)", "centre": "attractive", "energy_released_eV": {"HSE06": 0.34, "DD-r²SCAN": 0.6, "HISS": 0.44, "r²SCAN": 0.34}, "barrier_rests_on_an_extended_curve_in": "HSE06, DD-r²SCAN, HISS and r²SCAN", "barrier_on_the_curves_eV": {"HSE06": 0.09, "DD-r²SCAN": 0.04, "HISS": 0.01, "r²SCAN": 0.02}, "Marcus's_barrier_eV": {"HSE06": 0.07, "DD-r²SCAN": 0.01, "HISS": 0.0, "r²SCAN": 0.0}, "absorbed_light_that_frees_the_carrier_eV": {"HSE06": 0.49, "DD-r²SCAN": 1.18, "HISS": 1.06, "r²SCAN": 0.7}, "no_cross_section": "No usable electron–phonon coupling was obtained."}, "hole_capture": {"reaction": "N_i–N_i(+1) + h⁺ → N_i–N_i(+2)", "centre": "repulsive", "energy_released_eV": {"HSE06": 2.8, "DD-r²SCAN": 2.9, "HISS": 3.24, "r²SCAN": 2.27}, "barrier_rests_on_an_extended_curve_in": "HSE06", "barrier_on_the_curves_eV": {"HSE06": "over 2.5", "DD-r²SCAN": 2.25, "HISS": "over 2.5", "r²SCAN": 1.45}, "Marcus's_barrier_eV": {"HSE06": "over 2.5", "DD-r²SCAN": "over 2.5", "HISS": "over 2.5", "r²SCAN": "over 2.5"}, "emitted_light_eV": {"HSE06": 2.65, "DD-r²SCAN": 2.32, "HISS": 2.62, "r²SCAN": 1.9}, "its_width_at_0_K_eV": {"HSE06": 0.29, "DD-r²SCAN": 0.51, "HISS": 0.54, "r²SCAN": 0.45}, "doubts_on_the_cross_section": "In HSE06 the capture releases over three times its relaxation energy, where one vibration gives far too little, and other routes usually take over.", "direct_multiphonon_cross_section_at_300_K_cm²": {"HSE06": "under 1e-24", "DD-r²SCAN": "under 1e-24", "HISS": "under 1e-24", "r²SCAN": "under 1e-24"}, "in_HSE06": {"coupling_eV_per_u½Å": 0.0028, "coupling_taken_at": "N_i–N_i(+1)", "Sommerfeld_factor_at_300_K": 0.0028}}, "agreement_between_methods": {"the_level_lies": {"in the gap's upper half": "HSE06, DD-r²SCAN, HISS and r²SCAN"}, "the_lower_barrier_on_the_curves_is": {"the electron's": "HSE06, DD-r²SCAN, HISS and r²SCAN"}, "the_electron's_capture_is": {"inverted": "HSE06, DD-r²SCAN, HISS and r²SCAN"}, "the_hole's_capture_is": {"inverted": "HSE06, DD-r²SCAN, HISS and r²SCAN"}, "range_of_λ_among_the_hybrids_as_percent_of_its_mean": 94}, "atoms_in_HSE06": {"orbital_that_takes_the_carrier": "By Löwdin's projections at x = 0.5 and one k-point, which can make like atoms differ, it has 9% on Si1 (mostly p), and 29% on the half of the atoms that is furthest from the defect.", "bonds_and_near_distances_that_change_most_Å_from_+2_to_+1": ["Si8–Si1 2.665 → 2.631", "Si1–N2 1.876 → 1.900", "Si1–C2 2.200 → 2.221", "Si3–N2 1.840 → 1.827", "Si7–C3 1.900 → 1.887", "Si2–N2 1.840 → 1.827"], "columns": "atom | place at x = 0, in Å from the defect's middle | move to x = 1, in Å | moments at x = 0 and 1, in μB | Bader charges likewise", "nearest_atoms": ["N1 | 0.01 1.30 -1.05 | 0.00 -0.01 0.01 | 0.00 0.01 | -2.03 -2.03", "N2 | -0.01 -1.44 1.32 | 0.00 0.02 0.04 | 0.00 0.02 | -2.03 -2.04", "C1 | 0.00 0.14 -0.27 | 0.00 -0.01 0.02 | 0.00 0.01 | -0.44 -0.43", "C2 | 0.00 -0.05 1.05 | 0.00 0.01 0.02 | 0.00 0.01 | -0.34 -0.35", "Si1 | -0.01 -1.56 -0.55 | 0.00 -0.01 0.01 | 0.00 0.08 | 2.96 2.89", "Si2 | -1.60 -1.91 2.11 | 0.00 0.01 0.00 | 0.00 0.00 | 2.92 2.92", "Si3 | 1.59 -1.90 2.11 | 0.00 0.01 0.00 | 0.00 0.01 | 2.92 2.92", "Si4 | -1.60 1.96 -0.39 | -0.01 0.00 0.01 | 0.00 0.03 | 2.91 2.90", "Si5 | 1.61 1.98 -0.39 | 0.00 0.00 0.01 | 0.00 0.02 | 2.91 2.90", "Si6 | 0.00 0.96 -2.96 | 0.00 -0.02 0.00 | 0.00 0.03 | 2.88 2.86", "C3 | 1.64 -1.96 -1.12 | 0.01 0.01 -0.01 | 0.00 0.01 | -2.90 -2.94", "Si7 | 3.04 -0.88 -0.42 | 0.00 0.00 -0.01 | 0.00 0.02 | 2.85 2.85", "Si8 | 1.60 -3.68 -0.43 | -0.02 0.01 0.00 | 0.00 0.03 | 2.88 2.87", "Si9 | -1.62 -3.70 -0.42 | 0.02 0.01 0.00 | 0.00 0.03 | 2.88 2.87"]}, "curves_in_HSE06": {"columns": "x | Q in u½Å | the cell's energy in eV above its own minimum, of N_i–N_i(+2) | of N_i–N_i(+1). Brackets mark a point that the curve leaves out, as one charge's electrons are changing their state there or before it, and a dash one that wasn't obtained.", "points": ["-6.28 | -2.58 | 2.600 | –", "-4.62 | -1.89 | 1.401 | –", "-3.03 | -1.24 | 0.601 | –", "-1.47 | -0.60 | 0.140 | (0.197)", "0.00 | 0.00 | 0.000 | (0.026)", "0.25 | 0.10 | 0.004 | (0.016)", "0.50 | 0.21 | 0.016 | 0.009", "0.75 | 0.31 | 0.037 | 0.002", "1.00 | 0.41 | 0.065 | 0.000", "3.02 | 1.24 | 0.589 | 0.145", "5.05 | 2.07 | (1.627) | 0.643", "6.78 | 2.78 | – | 1.422", "8.59 | 3.52 | – | 2.610"]}, "host_crystal": {"primitive_cell_Å": ["3.0779 0.0000 0.0000", "-1.5390 2.6655 0.0000", "0.0000 0.0000 10.0772"], "supercell_matrix": [[0, 4, 0], [2, -1, -1], [-5, -2, 0]], "nearest_image_Å": 12.3, "means_over_directions_in_r²SCAN": {"optical_permittivity": 6.64, "static_permittivity": 10.0, "mean_longitudinal_optical_phonon_meV": 121}, "masses_of_one_band_and_valley_in_HSE06": {"electron": {"density_of_states": 0.35, "harmonic_mean": 0.34}, "hole": {"density_of_states": 1.6, "harmonic_mean": 0.68}}}, "notes_on_the_results": {"notes_with_values_in_HSE06_unless_they_name_another_method": ["This N_i–N_i(+1) lies 0.72 eV above the lowest that was found at that charge, and so is metastable. The level between the two charges' lowest states is at 2.08 eV from the valence band's edge.", "N_i–N_i(+1) is never the lowest charge (a negative U), by at least 0.43 eV: +2 and 0 are equal at 1.64 eV from the valence band's edge.", "At its own structure N_i–N_i(+1) has a lower electronic state than the one whose values are given: by 0.03 eV in HSE06 (net spin 0 μB).", "In HSE06 the curves leave out one or more points at or between the minima, from where the energy or slope breaks from their trend, so barriers beyond that are less sure.", "In HSE06 the carrier's orbital reaches across much of the cell, so its values may depend on the cell's size."]}, "run_times": ["HSE06 relaxation and search for lower electronic states in our DFT code, 4 runs (162 atoms): 29 to 62 s each on one H100.", "HSE06 in our DFT code: both charges' relaxations, the points of both curves, and the searches for lower electronic states (162 atoms): 207 s on one H100.", "HSE06 relaxation of the perfect supercell, and band edges in the primitive cell, in our DFT code (160 atoms): 14 s on one H200.", "HSE06 electron–phonon couplings with the band edges in our DFT code (162 atoms): 98 s on one H100.", "DD-r²SCAN in our DFT code: both charges' relaxations, the points of both curves, and the searches for lower electronic states (162 atoms): 263 s on one H100.", "DD-r²SCAN relaxation of the perfect supercell, and band edges in the primitive cell, in our DFT code (160 atoms): 15 s on one H200.", "HISS in our DFT code: both charges' relaxations, the points of both curves, and the searches for lower electronic states (162 atoms): 221 s on one H100.", "HISS relaxation of the perfect supercell, and band edges in the primitive cell, in our DFT code (160 atoms): 38 s on one H200.", "r²SCAN in our DFT code: both charges' relaxations, the points of both curves, and the searches for lower electronic states (162 atoms): 1,289 s on 32 vCPUs (AMD EPYC 9755).", "r²SCAN relaxation of the perfect supercell, and band edges in the primitive cell, in our DFT code (160 atoms): 17 s on 32 vCPUs (AMD EPYC)."]}